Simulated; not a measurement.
{"film": "amorphous InGaZnO₄ of low density (5.53 g/cm³)", "defect": "one H in an oxygen vacancy", "method": "Plane-wave PAW DFT in VASP 6.6.1, with the potentials In_d, Ga_d_GW, Zn, O and H, at 450 eV, in a periodic amorphous cell of about 72 metal atoms, made self-consistent at the one k-point (¼, ¼, ¼). Each run begins with a rough one in PBEsol, which in a charged cell gives a BRMIX warning, as it starts from neutral atoms. Every run is a single point at a structure that r²SCAN relaxed in our DFT code, in a cell that a learned potential had quenched. A defect's structure is a minimum from a search about one site. It needn't be the lowest there, nor its charge the stable one. The cell has one defect for about 100 O, and a uniform background cancels any charge. Its O are matched to the perfect film's by the least movement, which also names any vacant site, and a distance from the defect is from the nearest of that site and its H. r²SCAN and LAK are meta-GGAs, and HSE06 is a screened hybrid. A shift is a core electron's binding energy, as XPS sees it, less its element's mean in the perfect cell. An initial-state shift has no hole, and is that of the depth of r²SCAN's 1s level, for the metals too. A shift with the hole comes from the cost in total energy of taking an electron from one atom's O 1s, In 3d, Ga 2p or Zn 2p shell and out of the cell, while the valence electrons relax, without spin, and the atoms and the other core electrons are held. That cost less the 1s level's depth is set against its mean over eight O, or two atoms of that metal, drawn at random from the perfect cell, and the difference is added to the initial-state shift. A defect's cell is aligned with the perfect one on the levels of the half of the atoms that lie furthest from the defect. The atoms described are any hydroxyl's O, the nearest metal to any H on metal and, where electrons are trapped, the nearby metal or pair of metals whose spheres gain most s electrons in r²SCAN. Beside an H, those must also match the metals that hold the electrons in our DFT code. If that leaves no O or no metal, the most changed one is added, which is that within 4 Å whose 1s level the defect moves most, up or down. In, Ga and Zn count as bonded to O within 2.65, 2.35 and 2.5 Å, and to H within 2.45, 2.2 and 2.25, and H to O within 1.3.", "film's_making": "The film is modelled by 8 cubic, periodic and stoichiometric cells of 168 atoms, with no surface and no hydrogen of their own. A learned potential cooled each from a melt, at 10 K/ps from 1,900 to 700 K, in a swollen box that it then released, which left it less dense, with wider voids. r²SCAN relaxed the cells to zero pressure, though a cube keeps a shear stress of about 1 GPa, and aged them: it put a vacancy (neutral, and +2) or a proton at each O, or a hydride beside each metal atom, relaxed, undid that and relaxed again, and kept any form that was over 0.04 eV lower with no O–O or metal–metal bond. A wider search can still find lower ones. A sputtered or ALD film isn't made so, and its structure may differ.", "known_errors": "An initial-state shift can have the wrong sign beside a defect: in our first 450 or so defects, r²SCAN's hole added 0.4 to 1.0 eV at a hydroxyl, and took 0.3 to 1.0 eV from a metal with trapped electrons, 0.2 ± 0.1 from a hydride's metal and 0.1 ± 0.2 from an O beside a vacancy. Beside a charged defect that was alone, with no free carriers, the shifts would be roughly 0.2 eV higher for each positive charge and lower for each negative one, which can be 100% of them, and that isn't added. The few drawn atoms leave the zero of the shifts with a hole unsure by about 0.04 eV, or 8% of a shift of 0.5 eV. In five defects' cells, a cutoff of 600 eV or four k-points moved r²SCAN's shifts by at most 0.01 eV, or 2% of their mean size. Between gases, such shifts were within about 5% of those of PySCF with all electrons, though each metal had only two or three gases. No larger cell was tried, and no second code has repeated a film.", "lab_check": "Against hydroxyls' measured O 1s shifts in eight crystalline hydroxides and oxyhydroxides, r²SCAN's were 14% (0.16 eV) off on average, mostly too small, which passes our bar of 25%. LAK's and HSE06's were 12% off. In amorphous InGaZnO₄, ZnGa₂O₄ and ZnAl₂O₄, seven separations of O 1s from a metal's line, less the same in that metal's own oxide, were 92% (0.23 eV) off in r²SCAN, which misses that bar, though the sources themselves scatter by 0.1 to 0.3 eV. The shifts of metal–metal bonds in GaSe and InSe had the right sign and were 33% too small, but are too few for a test. No shift at a vacancy or a hydride was checked.", "series": "XPS shifts: single H atoms in oxygen vacancies in amorphous InGaZnO₄ of low density (5.53 g/cm³)", "cell": {"name": "cell 6, site 106", "atoms_with_no_defect": "In24 Ga24 Zn24 O96", "side_Å": 13.27, "film's_density_g/cm³": 5.53}, "charge": "−1", "hydrogen_is": "H on metal", "metals_about_the_vacant_site_in_the_perfect_film": "In2Ga", "atoms_within_4_Å_of_the_defect_or_described_below,_by_their_numbers_in_this_cell,_xyz_in_Å": "the vacant site: 0.48 -0.22 -1.13; H 167: 0.00 0.00 0.00; Ga 29: -0.01 -1.55 0.19; In 2: 1.97 1.01 -1.12; In 9: 1.17 -0.99 -2.99; O 149: 0.58 -2.38 -1.38; O 145: 0.45 2.54 0.39; O 77: 0.61 -1.87 1.93; O 129: -1.74 -2.25 0.36; Zn 57: 1.34 1.97 2.05; O 161: 2.76 1.12 1.02; Zn 70: -1.49 2.76 0.45; O 143: 3.67 -0.44 -0.87; O 150: -2.34 1.49 1.61; O 121: -0.30 -0.36 -4.46; O 140: 0.19 1.32 3.45; Zn 59: -2.00 -2.24 2.25; O 134: 2.26 3.07 -1.61; O 152: -1.81 -2.45 -3.12; O 98: 3.17 -1.78 -3.43; Zn 58: 1.80 -3.85 -1.25; O 108: -2.53 2.70 -1.25", "about_this_form": ["Its H is bonded as at charge +1, and metals nearby trap the two further electrons. Except in Ga-rich films with no In, such forms nearly always lie over their site's form at +1 in HSE06, even with the Fermi level at the conduction edge."], "atoms": [{"line": "O 1s of atom 143", "is": "the most changed O within 4 Å", "neighbours_(and_how_many_O_each_metal_has)": "Ga at 1.82 Å (4 O), In at 2.05 Å (5 O), In at 2.25 Å (4 O)", "from_the_defect_Å": 3.21, "in_the_perfect_film": "Ga at 1.84 Å (4 O), In at 2.07 Å (5 O), In at 2.15 Å (5 O)", "moved_from_there_Å": 0.2, "initial-state_shift_in_r²SCAN_eV": -0.53, "of_which_the_change_from_the_perfect_film_eV": -0.49, "shift_with_the_hole_eV": {"r²SCAN": -0.69, "LAK": -0.68, "HSE06": -0.71}}, {"line": "Ga 2p of atom 29", "is": "the nearest metal to an H on metal", "neighbours": "O at 1.87, 1.87 and 1.88 Å; H at 1.57 Å; nearest metal Zn at 2.94 Å", "from_the_defect_Å": 1.57, "in_the_perfect_film": "O at 1.84, 1.86, 1.87 and 1.89 Å; nearest metal Zn at 3.05 Å", "moved_from_there_Å": 0.24, "initial-state_shift_in_r²SCAN_eV": -0.03, "of_which_the_change_from_the_perfect_film_eV": -0.24, "shift_with_the_hole_eV": {"r²SCAN": -0.2, "LAK": -0.2, "HSE06": -0.26}}, {"line": "In 3d of atom 2", "is": "a metal with a share of the trapped electrons", "neighbours": "O at 2.13, 2.25, 2.29 and 2.64 Å; nearest metal In at 2.85 Å", "from_the_defect_Å": 1.93, "in_the_perfect_film": "O at 2.06, 2.07, 2.15, 2.16 and 2.29 Å; nearest metal Ga at 2.95 Å", "moved_from_there_Å": 0.47, "s_electrons_gained_in_r²SCAN": 0.14, "initial-state_shift_in_r²SCAN_eV": 0.43, "of_which_the_change_from_the_perfect_film_eV": 0.09, "shift_with_the_hole_eV": {"r²SCAN": -0.12, "LAK": -0.1, "HSE06": -0.16}}, {"line": "In 3d of atom 9", "is": "a metal with a share of the trapped electrons", "neighbours": "O at 2.18, 2.19, 2.20 and 2.22 Å; nearest metal In at 2.85 Å", "from_the_defect_Å": 2.13, "in_the_perfect_film": "O at 2.09, 2.16, 2.16, 2.18, 2.18 and 2.52 Å; nearest metal Ga at 3.06 Å", "moved_from_there_Å": 0.58, "s_electrons_gained_in_r²SCAN": 0.11, "initial-state_shift_in_r²SCAN_eV": 0.08, "of_which_the_change_from_the_perfect_film_eV": 0.13, "shift_with_the_hole_eV": {"r²SCAN": -0.43, "LAK": -0.45, "HSE06": -0.48}}], "other_atoms_within_4_Å": {"columns": "the atom (and its neighbours), its distance from the defect in Å, its initial-state shift in r²SCAN, and the change in that from the perfect film, in eV", "rows": ["O 149 (InGaZn, was In2GaZn) 2.18 0.09 0.12", "O 145 (InGaZn2) 2.61 -0.09 -0.41", "O 77 (InGa2) 2.75 -0.11 -0.24", "O 129 (InGaZn) 2.87 0.16 -0.14", "Zn 57 (4 O) 3.14 0.15 -0.09", "O 161 (InGaZn2) 3.15 0.08 -0.19", "Zn 70 (4 O) 3.16 -0.46 -0.14", "O 150 (GaZn2) 3.21 -0.53 -0.03", "O 121 (In2Zn2) 3.42 -0.23 -0.06", "O 140 (InZn3) 3.70 0.05 -0.03", "Zn 59 (4 O) 3.75 0.11 -0.03", "O 134 (In2Ga) 3.76 -0.25 -0.34", "O 152 (In2Zn, was In3Zn) 3.77 -0.35 -0.09", "O 98 (In2Ga) 3.86 -0.55 -0.27", "Zn 58 (4 O) 3.87 -0.04 0.02", "O 108 (InGaZn2) 3.91 0.52 0.00"]}, "initial-state_shifts_in_r²SCAN_of_the_cell's_95_O": {"mean_change_from_the_perfect_film_of_the_13_within_4_Å_eV": -0.17, "greatest_eV": {"here": 0.84, "at_the_same_sites_in_the_perfect_film": 0.86}, "number_over_+0.8_eV": {"here": 1, "at_the_same_sites_in_the_perfect_film": 1}}, "rough_addition_to_the_shifts_beside_the_defect_if_it_were_alone,_with_no_background_or_free_carriers,_as_a_point_charge_in_the_film's_calculated_static_permittivity_eV": -0.23, "mean_seconds_for_one_hole_on_16_vCPUs,_with_the_last_two_starting_from_r²SCAN's_orbitals": {"the start in PBEsol": 282, "r²SCAN": 468, "LAK": 570, "HSE06": 2917}, "run_times": ["r²SCAN ground state, with core levels and field gradients, in VASP, 2 runs (168 atoms): 841 to 847 s each on 16 vCPUs (AMD EPYC, Intel Xeon).", "single points with a core hole in r²SCAN, then LAK, then HSE06, in VASP, 4 runs (168 atoms): 4,137 to 4,436 s each on 16 vCPUs (AMD EPYC).", "LAK ground state, with core levels and field gradients, in VASP (168 atoms): 1,070 s on 16 vCPUs (AMD EPYC).", "HSE06 ground state, with core levels and field gradients, in VASP (168 atoms): 3,078 s on 16 vCPUs (Intel Xeon)."]}